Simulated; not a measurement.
{"formula": "Ca4(CN2)N2", "space_group": "Pnma", "property": "electric field gradients and quadrupole couplings", "method": {"name": "r²SCAN", "program": "dft", "known_error": "In our tests on 74 crystals, 83 quadrupole couplings of various elements lay typically 10% from the measured ones, and within 25% four times in five, though small ones can be far off."}, "notes": ["The gradients are for atoms at rest. Vzz is the tensor's principal value of largest size. A coupling is the size of eQVzz/h, for the isotope's tabulated quadrupole moment Q (Stone, IAEA, INDC(NDS)-0833, 2021). A site's number counts its element's sites in the structure's order.", "The remaining notes are on the crystal's structure and ground state.", "The gap in r²SCAN is typically 20 to 30% too narrow, by our tests."], "caution": "Some of these results are doubtful; see the notes after them.", "structure": {"cell": {"a": 11.414, "b": 3.555, "c": 13.841}, "sites": [["Ca", "4c", 0.1133, 0.25, 0.1718], ["Ca", "4c", 0.1403, 0.25, 0.7605], ["Ca", "4c", 0.3764, 0.25, 0.8845], ["Ca", "4c", 0.3797, 0.25, 0.46], ["C", "4c", 0.3603, 0.25, 0.0873], ["N", "4c", 0.2332, 0.25, 0.3154], ["N", "4c", 0.2672, 0.25, 0.0423], ["N", "4c", 0.4543, 0.25, 0.1318], ["N", "4c", 0.5003, 0.25, 0.6167]], "relaxed_in": "r²SCAN", "starting_structure": "a calculated one from the Materials Project"}, "values": {"sites": {"Ca1": {"Vzz_1e21_V_per_m2": 6.09, "asymmetry": 0.74, "isotope": "43Ca", "quadrupole_coupling_size_MHz": 6.01, "highest_NQR_line_MHz": 1.21}, "Ca2": {"Vzz_1e21_V_per_m2": 3.2, "asymmetry": 0.04, "isotope": "43Ca", "quadrupole_coupling_size_MHz": 3.15, "highest_NQR_line_MHz": 0.676}, "Ca3": {"Vzz_1e21_V_per_m2": 4.25, "asymmetry": 0.81, "isotope": "43Ca", "quadrupole_coupling_size_MHz": 4.19, "highest_NQR_line_MHz": 0.834}, "Ca4": {"Vzz_1e21_V_per_m2": -2.31, "asymmetry": 0.23, "isotope": "43Ca", "quadrupole_coupling_size_MHz": 2.28, "highest_NQR_line_MHz": 0.487}, "C": {"Vzz_1e21_V_per_m2": -3.98, "asymmetry": 0.02}, "N1": {"Vzz_1e21_V_per_m2": 1.23, "asymmetry": 0.47, "Vzz_axis": "at 78° to its shortest bond (to Ca)", "isotope": "14N", "quadrupole_coupling_size_MHz": 0.608, "highest_NQR_line_MHz": 0.528}, "N2": {"Vzz_1e21_V_per_m2": 1.36, "asymmetry": 0.08, "Vzz_axis": "towards a neighbouring C", "isotope": "14N", "quadrupole_coupling_size_MHz": 0.672, "highest_NQR_line_MHz": 0.517}, "N3": {"Vzz_1e21_V_per_m2": 1.24, "asymmetry": 0.88, "Vzz_axis": "towards a neighbouring C", "isotope": "14N", "quadrupole_coupling_size_MHz": 0.612, "highest_NQR_line_MHz": 0.594}, "N4": {"Vzz_1e21_V_per_m2": 1.74, "asymmetry": 0.94, "Vzz_axis": "at 61° to its shortest bond (to Ca)", "isotope": "14N", "quadrupole_coupling_size_MHz": 0.862, "highest_NQR_line_MHz": 0.85}}}, "ground_state": {"method": "r²SCAN", "program": "dft", "energy_above_hull_meV_per_atom": 0, "magnetic_order": "none"}, "notes_on_the_results": {"notes": ["By Löwdin's projections, N2's p orbital along the axis of Vzz holds 1.33 electrons, and the two across it 1.40 each on average; N3's p orbital along the axis of Vzz holds 1.33 electrons, and the two across it 1.41 each on average; N4's p orbital along the axis of Vzz holds 1.42 electrons, and the two across it 1.46 each on average. These counts move charge from anions to cations, so they compare only between sites with like neighbours, and to about 0.03 electron. In our tests an imbalance of under 0.2 electron followed the gradient poorly.", "Where the asymmetry is near 1, Vzz's sign and axis say little."]}, "run_times": {"this_property": ["r²SCAN single point with electric field gradients (36 atoms, 84 k-points): 12 s on 16 vCPUs (AMD EPYC).", "r²SCAN single point (36 atoms, 84 k-points): 22 s on 16 vCPUs (AMD EPYC).", "Together these used 9.1 vCPU-minutes."]}}